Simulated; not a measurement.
{"formula": "C2H6O2S", "space_group": "Cmcm", "property": "Bader charges", "method": {"name": "r²SCAN+rVV10, with Bader's analysis of the density", "program": "our DFT code", "known_error": "In our tests on over 100 crystals, our DFT code's and VASP's mean charges of an element differed by 0.01 e in the median, and by about 0.3 e at most, in perchlorates, where our DFT code's match a calculation with all the electrons."}, "notes": ["A Bader charge is not an oxidation state: in a salt it's usually smaller, and in an alloy it also counts how the atoms share the space.", "Our own script averages the atoms' charges, and gives any maximum of the density on a bond between two like atoms of a non-metal or metalloid to those atoms.", "The remaining notes are on the crystal's structure and ground state.", "In a crystal of molecules, the gap in r²SCAN+rVV10 was typically 35 to 45% narrower than by G₀W₀ in our tests."], "structure": {"cell": {"a": 7.036, "b": 7.903, "c": 7.06}, "sites": [["C", "8f", 0, 0.2172, 0.0541], ["H", "8f", 0, 0.2963, 0.5725], ["H", "16h", 0.1275, 0.1394, 0.0607], ["O", "8g", 0.1756, 0.4519, 0.25], ["S", "4c", 0, 0.3548, 0.25]], "relaxed_in": "r²SCAN+rVV10", "starting_structure": "a measured one, of the deuterated compound, from the Crystallography Open Database"}, "values": {"mean_charges_e": {"C": -0.23, "H": 0.11, "O": -1.4, "S": 2.59}, "mean_basin_volumes_Å3": {"C": 10.8, "H": 5.5, "O": 18.0, "S": 6.9}}, "ground_state": {"method": "r²SCAN+rVV10", "program": "our DFT code", "energy_above_hull_meV_per_atom": 149, "magnetic_order": "none"}, "run_times": {"this_property": ["Our DFT code, r²SCAN+rVV10 single point with Bader charges (22 atoms, 192 k-points): 8 s on 16 vCPUs (AMD EPYC)."]}}